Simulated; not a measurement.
{"formula": "Ba2MgBiSb", "space_group": "Cmc2_1", "property": "point defect", "of": {"defect": "Cr on Mg's site"}, "method": {"name": "r²SCAN+rVV10 supercell at one k-point, searched from several starting structures in PBEsol, corrected for its size, and set against HSE06's band edges", "program": "VASP 6.6.1, with our DFT code for the band edges and the permittivity, and pydefect 0.10.1 for the correction", "known_error": "Twenty-nine levels of Ti to Cu, nearly all in tetrahedral semiconductors, were 0.2 eV from measured ones on average, but both in gaps of over 3.5 eV were 0.8 too high; formation energies were 0.5 eV off for Schottky and Frenkel pairs, nearly all in halides, and a like calculation of neutral oxygen vacancies was 0.8 eV off."}, "notes": ["Charges from +4 to −2 were calculated, in a supercell of 50 atoms whose images lie 12.8 Å apart. There, at one mean-value k-point, away from Γ, VASP relaxed 40 defect structures with PBEsol, and then, with r²SCAN+rVV10, the best at each charge that the defect held. A relaxation stops, often at its first step in the second functional, once it is predicted to gain under 4 meV more in the first or 8 meV in the second, and that gain is counted. One that runs out of steps may have up to 50 meV left. The size correction (after Kumagai and Oba) uses a static permittivity of 15.3 to 15.9 by axis.", "Where Cr has a partly filled d or f shell, its levels are less sure, since r²SCAN misplaces such a shell.", "The remaining notes are on the crystal's structure and ground state.", "The ground state's two gaps alone don't show whether spin–orbit coupling has inverted the bands.", "Without spin–orbit coupling, the gap in r²SCAN+rVV10 of a compound of Pb, Bi or Po can be far wider than the real one, as it is in PbTe and Bi₂Te₃.", "With spin–orbit coupling a gap in r²SCAN+rVV10 is usually too narrow, unless the bands are inverted, so it needn't be nearer the real one than the gap without."], "caution": "Some of these results are doubtful; see the notes after them.", "values": {"host_band_gap_eV": 1.19, "stable_charges": [1, 0, -1], "transition_levels": [{"charges": "+1/0", "above_valence_band_eV": 0.17, "below_conduction_band_eV": 1.02}, {"charges": "0/-1", "above_valence_band_eV": 0.54, "below_conduction_band_eV": 0.66}], "formation_energy_with_fermi_level_at_valence_band_top_eV": {"+3": 1.84, "+2": 1.17, "+1": 0.97, "0": 1.14, "-1": 1.68}, "formation_energy_with_fermi_level_in_mid_gap_eV": 1.08, "growth_for_these_energies": {"favours_the_defect": "most", "chemical_potentials_from_elements_at_0_K_eV": {"Cr": 0.0, "Mg": -0.6}, "in_equilibrium_with": ["the phases into which the crystal would decompose, in its place", "elemental Cr", "solid Ba₂MgBi₂ (structure by analogy)", "solid Ba₂MgSb₂ (structure by analogy)", "solid Ba₅Bi₄ (structure by analogy)", "solid BaMg₂Sb₂ from the Materials Project"]}, "unpaired_electrons": {"+1": 3, "0": 4, "-1": 5}, "capture_of_a_carrier": {"charge_before": 0, "captures": "electron", "zero_phonon_line_eV": 0.66, "relaxation_energy_eV": 0.18, "mean_phonon_energy_meV": 13, "huang_rhys_factor": 13.6, "classical_barrier_to_nonradiative_capture_eV": 0.31, "emission_peak_if_radiative_eV": 0.47, "emission_width_at_300_K_eV": 0.23}}, "structure": {"cell": {"a": 4.957, "b": 18.597, "c": 8.423}, "sites": [["Ba", "4a", 0, 0.033, 0], ["Ba", "4a", 0, 0.2022, 0.3171], ["Mg", "4a", 0, 0.4085, 0.145], ["Bi", "4a", 0, 0.1693, 0.7258], ["Sb", "4a", 0, 0.44, 0.7946]], "relaxed_in": "r²SCAN+rVV10", "starting_structure": "a calculated one from the Open Quantum Materials Database"}, "ground_state": {"method": "r²SCAN+rVV10", "program": "our DFT code", "energy_above_hull_meV_per_atom": 5, "magnetic_order": "none"}, "notes_on_the_results": {"notes": ["Aligned by the mean electrostatic potential, HSE06's valence-band top lies 0.17 eV below r²SCAN+rVV10's, and its conduction-band bottom 0.10 eV above r²SCAN+rVV10's, whose gap is 0.92 eV with the supercell's settings. These values leave out spin–orbit coupling, which narrows the ground state's gap by 0.30 eV. Unless it is said below, a deep level stays put while those edges move, so its depth changes by that edge's shift.", "At a charge of +1, with three unpaired electrons and 82% of the atoms' spin on one Cr, it has 2 Bi at 2.85 Å and 2 Sb at 2.85 to 2.90 Å, where Mg had 2 Bi at 2.95 Å and 2 Sb at 3.01 to 3.09 Å. At a charge of 0, with four unpaired electrons and 89% of the atoms' spin on one Cr, it has 2 Sb at 2.89 to 3.00 Å, 2 Bi at 2.92 Å and 2 Ba at 3.51 Å, where Mg had 2 Bi at 2.95 Å, 2 Sb at 3.01 to 3.09 Å and 2 Ba at 3.60 Å. At a charge of −1, with five unpaired electrons and 92% of the atoms' spin on one Cr, it has 2 Bi at 2.98 Å, 2 Sb at 2.99 to 3.06 Å and 2 Ba at 3.48 Å, where Mg had 2 Bi at 2.95 Å, 2 Sb at 3.01 to 3.09 Å and 2 Ba at 3.60 Å.", "These energies put the crystal 5 meV per atom above its competing phases of other formulas, which is within the functional's error, so it is taken as level with them, which narrows the chemical potentials' range or fixes them.", "At a charge of 0 the defect can capture an electron from the conduction-band bottom, which frees 0.66 eV. The atoms then move, by 3.7 amu^½ Å in mass-weighted distance, and give 0.18 eV to phonons, so the emission peaks at 0.47 eV. Of that relaxation, 0.07 eV is the correction for the cell's size, mostly for the ions' polarisation beyond it. The motion and its forces are only those within the cell. By the forces that set off that motion, the phonons' mean energy is 13 meV, and so the Huang–Rhys factor is 14. That makes the band 0.12 eV wide at half its height in the cold, and 0.23 eV at 300 K. The two states' parabolas cross 0.31 eV up, which is the classical barrier to capture without light. Any error in HSE06's gap passes into these energies. Stiff modes rule the phonons' mean energy, so the Huang–Rhys factor is a lower bound. This isn't the light of a transition within Cr's own d or f shells, which wasn't calculated. In our tests in GaN, this method's emission peaks were 0.15 to 0.9 eV too low.", "With the Fermi level at the valence-band top, the formation energy is 3.31 eV at a charge of +4 and 6.75 eV at −2. By these runs those charges are never stable, and in a larger cell the defect may not keep them.", "At a charge of +3 and +2, where it isn't stable, the last carriers may be the band's own, which only so small a cell holds near the defect. The level (+1/0) lies inside r²SCAN's own valence band, and would leave the gap if it moved with that edge to HSE06's. Only the nearest neighbours are listed, so longer bonds may be left out.", "Another form of this crystal is 1 meV per atom lower, so this one may be unstable to a distortion that this supercell can't hold."]}, "run_times": {"this_property": ["Our DFT code, r²SCAN single point, 2 runs (10 atoms): 15 s (24 k-points) and 37 s (144 k-points) on 4 vCPUs (AMD EPYC).", "Our DFT code, r²SCAN single point with band energies, 2 runs (10 atoms, 24 k-points): 18 s (bands at 9 k-points) and 37 s (bands at 47 k-points) on 4 vCPUs (AMD EPYC).", "Our DFT code, HSE06 single point with band energies (10 atoms, 48 k-points, bands at 2 k-points): 1.8 min on 32 vCPUs (AMD EPYC).", "Our DFT code, r²SCAN single point with band energies (10 atoms, 48 k-points, bands at 4 k-points): 18 s on 4 vCPUs (AMD EPYC).", "Our DFT code, r²SCAN DFPT Γ-point phonons, permittivity and Born charges with their ground state (10 atoms, 60 k-points, 225-point k-mesh for the density and further k-points of its own for the field's response): 2.5 min on 16 vCPUs (AMD EPYC).", "pydefect, finite-size charge corrections, 43 runs: 1 to 4 s each on 4 vCPUs, summing to 98 s.", "Its runs, timed or not, include those on the perfect crystal, and any on an element, but not those behind its hull of competing phases."]}}